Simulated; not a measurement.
{"formula": "Ta4CoRh5", "space_group": "P-1", "property": "relaxed structure and formation energy", "method": {"name": "r²SCAN", "program": "dft", "known_error": "On magnetic metals in our tests, it missed measured formation enthalpies by 0.08 eV per atom and volumes by 2% on average. Its competing phases and elements may have used any of our builds. Put on one zero, their energies agreed within 0.13 meV per atom in nine of ten, but about one magnetic run in fifty ended in another state."}, "notes": ["A learned potential took the relaxation's first steps, and DFT finished it. No distortion of lower symmetry was looked for, except any that an order of spins or orbitals brings, so the crystal may be unstable against one.", "The values with spin–orbit coupling rest on a further run, with no atom moved and the spins started along c. All the others leave it out.", "The hull is built from a list of measured and predicted phases of these elements, in the same method. Most of those were relaxed by a learned potential and then loosely by DFT, which in a few left the potential's cell as it was.", "In our tests the cohesive energies of 22 transition metals missed by 0.4 eV per atom on average, and a compound carries its elements' errors in proportion.", "The states at the Fermi level are averaged over about 0.1 eV.", "A label such as Ta1 counts that element's sites, in the structure's order.", "The formation energy is relative to bcc Ta, ferromagnetic fcc Co (lower in r²SCAN than its usual form) and fcc Rh.", "Our list of phases has no other structure of this formula, so none was compared.", "r²SCAN puts the magnetic metals Cr, Fe and Co too low in energy beside many of their compounds, so one that has been made can seem unstable, most of all where that element is among its competing phases. In our tests, the formation energies of CoSb, Co₂P, Zr₂Co, HfCo₂, FeGe, FeSi and Cr₃Si lay about 0.1 to 0.2 eV per atom above measured ones, but those of Pt's alloys with Cr or Fe (CrPt₃, FePt, FePt₃ and Fe₃Pt) lay about as far below.", "r²SCAN can give a metal moments that are too large, or that the real one lacks, and can choose the wrong order."], "caution": "Some of these results are doubtful; see the notes after them.", "structure": {"cell": {"a": 4.716, "b": 5.473, "c": 6.332, "alpha": 76.21, "beta": 74.12, "gamma": 76.25}, "sites": [["Ta", "2i", 0.1853, 0.3067, 0.6313], ["Ta", "2i", 0.366, 0.1219, 0.1898], ["Co", "1a", 0, 0, 0], ["Rh", "1c", 0, 0.5, 0], ["Rh", "2i", 0.2208, 0.8141, 0.5965], ["Rh", "2i", 0.3932, 0.6015, 0.2083]], "relaxed_in": "r²SCAN", "before_relaxation": {"source": "a calculated one from the Alexandria database", "space_group": "P-1", "cell": {"a": 4.763, "b": 5.519, "c": 6.33, "alpha": 76.34, "beta": 74.53, "gamma": 75.83}, "sites": [["Ta", "2i", 0.1868, 0.3039, 0.6289], ["Ta", "2i", 0.3666, 0.1181, 0.1902], ["Co", "1a", 0, 0, 0], ["Rh", "1c", 0, 0.5, 0], ["Rh", "2i", 0.2172, 0.8109, 0.5999], ["Rh", "2i", 0.3924, 0.6036, 0.2061]]}}, "values": {"formation_energy_eV_per_atom": -0.453, "energy_above_hull_meV_per_atom": 73, "cohesive_energy_eV_per_atom": 6.83, "band_gap_eV": 0.0, "states_at_fermi_level_per_eV_per_atom": 0.75, "unenhanced_sommerfeld_coefficient_mJ_per_K2_per_mol_of_atoms": 1.76, "density_g_per_cm3": 14.36, "volume_Å3_per_atom": 15.01, "magnetic_order": "antiferromagnetic", "kind_of_order_is_decided_in_this_method": false, "net_moment_μB_per_formula_unit": 0.0, "formation_energy_with_spin_orbit_eV_per_atom": -0.458, "band_gap_with_spin_orbit_eV": 0.0, "states_at_fermi_level_with_spin_orbit_per_eV_per_atom": 0.75, "dimensions_of_bonding": 3, "is_polar": false, "nearest_neighbours_Å": {"Ta–Co": 2.6, "Ta–Rh": 2.61}, "neighbours": {"Ta1": "1 Co at 2.60 Å, 8 Rh at 2.61 to 2.96 Å and 3 Ta (1 at 2.91, 1 at 2.99 and 1 at 3.03 Å) [cuboctahedron]", "Ta2": "2 Co at 2.63 and 2.88 Å, 7 Rh at 2.64 to 2.80 Å and 3 Ta (1 at 2.87, 1 at 2.99 and 1 at 3.03 Å) [cuboctahedron]", "Co": "6 Ta (2 at 2.60, 2 at 2.63 and 2 at 2.88 Å) and 6 Rh (2 at 2.74 and 4 at 2.82 Å) [cuboctahedron]", "Rh1": "4 Ta at 2.64 Å, 2 Co at 2.74 Å and 6 Rh (2 at 2.77, 2 at 2.79 and 2 at 2.81 Å) [cuboctahedron]", "Rh2": "7 Ta at 2.71 to 2.96 Å, 4 Rh (2 at 2.81, 1 at 2.82 and 1 at 2.86 Å) and 1 Co at 2.82 Å [cuboctahedron]", "Rh3": "6 Ta at 2.61 to 2.83 Å, 5 Rh at 2.77 to 2.94 Å and 1 Co at 2.82 Å [cuboctahedron]"}, "lowest_mixture_of_other_formulas": [{"formula": "TaRh2", "space_group": "I4_1/amd", "share_of_atoms": 0.72, "formation_energy_eV_per_atom": -0.633, "structure_is_from": "our own calculations"}, {"formula": "TaCo", "space_group": "Pm-3m", "share_of_atoms": 0.2, "formation_energy_eV_per_atom": -0.207, "structure_is_from": "the Materials Project"}, {"formula": "Ta3Rh", "space_group": "Pm-3n", "share_of_atoms": 0.08, "formation_energy_eV_per_atom": -0.364, "structure_is_by_analogy": true}], "energy_above_that_mixture_meV_per_atom": 73}, "notes_on_the_results": {"notes": ["The magnetic order is undecided, since the lowest states are too close to rank with confidence."]}, "run_times": {"relaxation_and_ground_state": ["The learned potential PET-OMat, first guess at the structure, which DFT may not use (10 atoms): 9 s on 4 vCPUs (AMD EPYC).", "r²SCAN single point (10 atoms, 60 k-points, spin-polarised): 43 s on 4 vCPUs (Intel Xeon).", "r²SCAN single point, 19 runs: from 7 s (10 atoms, 240 k-points, light settings) to 81 s (40 atoms, 72 k-points, spin-polarised, light settings) on 16 vCPUs (AMD EPYC), summing to 8.7 min.", "r²SCAN relaxation, 2 runs (spin-polarised): 65 s (10 atoms, 240 k-points, 7 steps) and 78 s (20 atoms, 144 k-points, 6 steps) on 16 vCPUs (AMD EPYC).", "r²SCAN single point with band energies, 2 runs (20 atoms, 324 k-points, bands at 217 k-points, spin-polarised): 1.9 to 2.2 min each on 16 vCPUs (AMD EPYC).", "r²SCAN single point with density of states (20 atoms, 75 k-points, 600-point k-mesh for the density of states, spin-polarised): 49 s on 16 vCPUs (AMD EPYC).", "r²SCAN+SOC single point with density of states (20 atoms, 75 k-points, 600-point k-mesh for the density of states): 4.2 min on 16 vCPUs (AMD EPYC).", "Together these used 5.5 vCPU-hours."]}}